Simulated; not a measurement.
{"material": "amorphous Sr₀.₇Dy₀.₃O₁.₁₅ on 4H-SiC", "family": "amorphous insulators on GaN and silicon carbide", "design": {"channel": "4H-SiC", "host": "Sr", "guest": "Dy", "share": 0.3, "nitrogen": 0}, "what": "one cell of amorphous Sr₀.₇Dy₀.₃O₁.₁₅", "formula": "Dy14Sr32O53", "method": "Quenched from the melt with the learned potential PET-MAD, which also gave the vibrations, and relaxed with its cell in r²SCAN (our DFT code). The gap with vibrations is from one snapshot, so its difference from the gap at rest is noisy. A gap is at Γ. It passes over one filled level for every 20 anions, and up to as many empty ones that are spread over fewer than ten atoms. Our DFT code is version 0.2.0, and VASP is version 6.6.1, in our patched build r10. PET-MAD gives forces in two ways, as the gradient of its energy and by a quicker direct prediction, which needn't agree with it. This cell was quenched with the gradient, and the glasses in the method's own check against measurements with the direct forces. The optical permittivity is from r²SCAN in VASP.", "check_against_measurements": {"summary": "Barriers for holes were compared with 18 photoemission values from three groups, mostly of simple oxides on GaN. A change of insulator within one group's values was 0.63 eV off, against 1.03 eV for predicting no change, but among the metal oxides alone it was hardly better than predicting no change. Barriers for electrons failed the same check (1.6 eV off, no better than no change), and oxynitrides, the interface's own dipole and the other properties are unchecked.", "properties": {"barrier for holes": {"bar": "missed, with an error in a change of 0.63 eV, where 0.5 was allowed and predicting no change gives 1.03", "least_change_taken_as_resolved": "0.65 eV"}}, "failed": {"barrier for electrons": "an error in a change of 1.63 eV, against a bar of 0.50 and 1.60 for predicting no change"}}, "known_limit": "Against 12 measured cases on GaN and SiC, ten of this method's conduction edges were within about 0.8 eV, as often high as low. MgO's was about 3 eV too low, and that of an oxide of Al and Ti 1.5 eV too high. So a change in the barrier for electrons between insulators was no better than predicting none. Where our DFT code holds a lanthanide's 4f shell in the core, it uses pslibrary's PAW files with an added f projector. That projector was set by agreement with VASP, so a repeat in VASP isn't wholly independent.", "caveats": ["The learned potential treated Dy as Y. DFT has Dy with its 4f shell in the core, so the edges leave out any 4f levels.", "By our own rule, a cell is partly crystallised if its cations' strongest Bragg peak is over half a perfect crystal's. Glassy ones have 0.15 to 0.4 of it, and some lie between.", "The hybrid's gaps of these glasses can miss those of real films by about 2 eV either way. Silica's is 9.9 eV against a measured 8.9 (Afanas'ev and Stesmans, 2000), and MgO's barriers on GaN are 2.3 eV for holes and 0.1 for electrons, against a measured 1.2 and 2.8 (Supardan and colleagues, 2019)."], "quench_ps": 14.1, "partly_crystallised": false, "density_g_cm3": 5.352, "optical_permittivity_zz": 3.383, "gap_ev": {"r2scan": 2.684, "hse06": 3.648, "dielectric_dependent_pbe0": 4.756, "dielectric_dependent_pbe0_with_vibrations": 4.404}, "cations": {"Dy": {"anions_around": 5.143, "median_bond_angstrom": 2.243}, "Sr": {"anions_around": 5.312, "median_bond_angstrom": 2.53}}, "largest_force_left_ev_angstrom": 0.017, "structure_from_learned_potential": {"lattice_angstrom": [[12.294, 0.0, 0.0], [0.0, 12.294, 0.0], [0.0, 0.0, 12.294]], "sites_fractional": [["O", 0.9412, 0.7872, 0.9553], ["Sr", 0.7418, 0.3511, 0.5822], ["O", 0.5836, 0.8712, 0.4595], ["O", 0.9035, 0.4314, 0.164], ["Sr", 0.7348, 0.7765, 0.3234], ["Sr", 0.343, 0.7533, 0.3448], ["O", 0.4047, 0.68, 0.1583], ["Sr", 0.2101, 0.0308, 0.2241], ["O", 0.1924, 0.6287, 0.351], ["O", 0.5959, 0.8762, 0.2202], ["Dy", 0.978, 0.2667, 0.2383], ["O", 0.9647, 0.5785, 0.4218], ["Sr", 0.8985, 0.4994, 0.7552], ["O", 0.5762, 0.1261, 0.4452], ["O", 0.2176, 0.8068, 0.8362], ["Dy", 0.241, 0.2299, 0.6451], ["Dy", 0.8183, 0.7019, 0.0443], ["Sr", 0.1642, 0.9925, 0.8262], ["O", 0.391, 0.412, 0.3235], ["Sr", 0.4346, 0.05, 0.0629], ["O", 0.0543, 0.4662, 0.8723], ["O", 0.2913, 0.4072, 0.9647], ["Sr", 0.7142, 0.9875, 0.1117], ["Dy", 0.013, 0.4175, 0.4722], ["O", 0.8499, 0.2767, 0.9039], ["O", 0.4908, 0.1712, 0.9305], ["Sr", 0.8427, 0.6852, 0.5673], ["O", 0.1708, 0.3499, 0.5369], ["O", 0.5715, 0.1176, 0.2043], ["Sr", 0.2458, 0.2686, 0.3609], ["Sr", 0.6685, 0.6143, 0.8177], ["O", 0.9371, 0.3432, 0.6239], ["Dy", 0.5393, 0.495, 0.3973], ["O", 0.4723, 0.8694, 0.9993], ["O", 0.5044, 0.704, 0.7213], ["O", 0.6352, 0.3818, 0.2852], ["Sr", 0.5849, 0.8755, 0.8402], ["O", 0.4416, 0.6225, 0.489], ["O", 0.107, 0.8745, 0.2986], ["Sr", 0.0453, 0.8435, 0.1044], ["Sr", 0.0657, 0.5565, 0.2258], ["Dy", 0.5549, 0.7512, 0.1063], ["Dy", 0.4862, 0.2813, 0.2216], ["O", 0.2144, 0.802, 0.522], ["O", 0.0336, 0.2562, 0.0675], ["O", 0.2168, 0.9961, 0.0316], ["Sr", 0.2252, 0.991, 0.4864], ["O", 0.5469, 0.3847, 0.5325], ["Sr", 0.3329, 0.504, 0.1406], ["Sr", 0.2128, 0.2236, 0.0153], ["O", 0.8296, 0.0759, 0.453], ["O", 0.7295, 0.0077, 0.9149], ["Sr", 0.9302, 0.9737, 0.3202], ["Sr", 0.4761, 0.4952, 0.6863], ["O", 0.1742, 0.2455, 0.8161], ["O", 0.6504, 0.1819, 0.665], ["O", 0.6967, 0.6323, 0.1694], ["Sr", 0.3063, 0.7323, 0.6838], ["Dy", 0.9402, 0.3999, 0.9936], ["O", 0.3411, 0.1569, 0.5213], ["O", 0.9826, 0.0331, 0.8407], ["O", 0.7085, 0.8217, 0.6705], ["Dy", 0.4504, 0.3385, 0.9137], ["O", 0.1263, 0.0948, 0.6302], ["O", 0.0821, 0.1379, 0.3384], ["Sr", 0.9091, 0.1113, 0.9998], ["O", 0.907, 0.8155, 0.4357], ["Dy", 0.2117, 0.4241, 0.8123], ["Sr", 0.9891, 0.2135, 0.7683], ["O", 0.3264, 0.1976, 0.1842], ["Sr", 0.9818, 0.1658, 0.5083], ["O", 0.2742, 0.5426, 0.696], ["O", 0.5745, 0.4502, 0.8689], ["Sr", 0.2726, 0.5181, 0.4875], ["Sr", 0.0738, 0.6742, 0.8741], ["O", 0.6734, 0.6202, 0.4338], ["Sr", 0.8681, 0.8758, 0.8046], ["O", 0.6745, 0.7521, 0.9621], ["Sr", 0.6733, 0.1831, 0.8545], ["O", 0.0974, 0.3835, 0.3115], ["O", 0.3522, 0.9539, 0.3292], ["O", 0.8793, 0.3252, 0.3935], ["O", 0.1332, 0.6725, 0.0768], ["O", 0.4891, 0.3865, 0.0867], ["Sr", 0.2928, 0.7937, 0.014], ["Dy", 0.075, 0.7494, 0.4228], ["Sr", 0.7265, 0.1957, 0.3307], ["Dy", 0.5021, 0.2201, 0.5744], ["O", 0.8559, 0.1242, 0.1927], ["Dy", 0.5835, 0.7276, 0.5611], ["Sr", 0.6699, 0.4582, 0.0671], ["O", 0.3865, 0.3178, 0.7248], ["O", 0.9463, 0.6832, 0.7254], ["O", 0.7315, 0.5298, 0.6565], ["Sr", 0.6986, 0.0037, 0.5655], ["Dy", 0.5201, 0.9926, 0.3397], ["O", 0.8526, 0.8426, 0.1697], ["Sr", 0.7967, 0.5008, 0.3127], ["O", 0.8228, 0.5404, 0.9521]]}, "structure_after_r2scan": {"lattice_angstrom": [[12.564, 0.098, -0.033], [0.098, 11.906, -0.033], [-0.033, -0.033, 12.294]], "sites_fractional": [["O", 0.9437, 0.7816, 0.9572], ["Sr", 0.739, 0.3548, 0.5769], ["O", 0.5869, 0.8715, 0.4605], ["O", 0.9041, 0.4349, 0.1646], ["Sr", 0.7334, 0.7797, 0.3254], ["Sr", 0.337, 0.7496, 0.3428], ["O", 0.4073, 0.6814, 0.1601], ["Sr", 0.2088, 0.0284, 0.2243], ["O", 0.1891, 0.6222, 0.3533], ["O", 0.5962, 0.8774, 0.2207], ["Dy", 0.975, 0.265, 0.2368], ["O", 0.963, 0.5804, 0.4213], ["Sr", 0.8944, 0.5003, 0.7555], ["O", 0.5758, 0.1308, 0.4438], ["O", 0.2172, 0.8066, 0.8352], ["Dy", 0.2426, 0.2271, 0.6433], ["Dy", 0.8166, 0.7021, 0.0465], ["Sr", 0.1599, 0.997, 0.8195], ["O", 0.39, 0.4135, 0.3272], ["Sr", 0.4353, 0.0511, 0.0676], ["O", 0.0526, 0.4543, 0.8646], ["O", 0.2911, 0.406, 0.9646], ["Sr", 0.7127, 0.9917, 0.1116], ["Dy", 0.0124, 0.4165, 0.4702], ["O", 0.8527, 0.2799, 0.9022], ["O", 0.4992, 0.164, 0.9305], ["Sr", 0.8429, 0.6895, 0.5674], ["O", 0.1705, 0.3527, 0.5396], ["O", 0.5694, 0.1187, 0.206], ["Sr", 0.2443, 0.2708, 0.36], ["Sr", 0.6641, 0.6111, 0.8237], ["O", 0.9322, 0.3428, 0.6197], ["Dy", 0.5363, 0.4988, 0.3971], ["O", 0.4736, 0.8689, 0.9973], ["O", 0.5076, 0.7073, 0.7258], ["O", 0.6326, 0.3847, 0.2832], ["Sr", 0.5899, 0.8868, 0.8432], ["O", 0.4425, 0.6274, 0.494], ["O", 0.1081, 0.8681, 0.2989], ["Sr", 0.0511, 0.8365, 0.102], ["Sr", 0.0637, 0.5566, 0.2258], ["Dy", 0.5557, 0.7501, 0.1072], ["Dy", 0.483, 0.2846, 0.2243], ["O", 0.2139, 0.7967, 0.523], ["O", 0.0317, 0.2531, 0.0661], ["O", 0.2124, 0.9928, 0.0332], ["Sr", 0.2231, 0.9893, 0.4821], ["O", 0.545, 0.3887, 0.5333], ["Sr", 0.3252, 0.5073, 0.139], ["Sr", 0.2084, 0.2206, 0.0171], ["O", 0.8262, 0.0756, 0.4481], ["O", 0.7362, 0.0147, 0.9172], ["Sr", 0.9314, 0.972, 0.3154], ["Sr", 0.4745, 0.496, 0.6898], ["O", 0.1821, 0.2345, 0.817], ["O", 0.6484, 0.1849, 0.6638], ["O", 0.696, 0.6324, 0.1689], ["Sr", 0.3138, 0.7396, 0.6851], ["Dy", 0.9405, 0.4019, 0.9936], ["O", 0.344, 0.1507, 0.5238], ["O", 0.9803, 0.0358, 0.8317], ["O", 0.7097, 0.8239, 0.6715], ["Dy", 0.4492, 0.3335, 0.9151], ["O", 0.1284, 0.0925, 0.6257], ["O", 0.0793, 0.1348, 0.3382], ["Sr", 0.9071, 0.1064, 0.9946], ["O", 0.9097, 0.8191, 0.4377], ["Dy", 0.2153, 0.4205, 0.8124], ["Sr", 0.9957, 0.2254, 0.7708], ["O", 0.3254, 0.1998, 0.1841], ["Sr", 0.9778, 0.1593, 0.5096], ["O", 0.2775, 0.5471, 0.7034], ["O", 0.5781, 0.4356, 0.8676], ["Sr", 0.2737, 0.5226, 0.4969], ["Sr", 0.0784, 0.6719, 0.8679], ["O", 0.6732, 0.6187, 0.4349], ["Sr", 0.8686, 0.8734, 0.804], ["O", 0.6772, 0.7585, 0.9653], ["Sr", 0.6769, 0.1966, 0.8528], ["O", 0.0938, 0.3809, 0.3111], ["O", 0.3529, 0.9532, 0.3272], ["O", 0.8795, 0.3255, 0.3902], ["O", 0.1464, 0.6624, 0.0743], ["O", 0.4875, 0.3872, 0.0859], ["Sr", 0.2971, 0.7934, 0.0094], ["Dy", 0.0744, 0.7469, 0.427], ["Sr", 0.7246, 0.1971, 0.3281], ["Dy", 0.5013, 0.221, 0.5752], ["O", 0.8525, 0.1266, 0.1896], ["Dy", 0.5881, 0.7254, 0.5658], ["Sr", 0.6689, 0.4509, 0.0718], ["O", 0.3828, 0.3182, 0.7267], ["O", 0.9488, 0.6851, 0.7226], ["O", 0.7282, 0.5368, 0.6587], ["Sr", 0.6992, 0.0061, 0.5639], ["Dy", 0.518, 0.9926, 0.3417], ["O", 0.8544, 0.8405, 0.1719], ["Sr", 0.795, 0.5025, 0.3123], ["O", 0.8186, 0.5386, 0.9512]]}, "run_times": ["r²SCAN and HSE06 on the channel's crystal in our DFT code (8 atoms): 8 s on 16 vCPUs (Intel Xeon).", "melt and quench of the insulator on the channel with PET-MAD, 10 runs (266 atoms): 565 to 1,696 s each on 16 vCPUs (AMD EPYC, Intel Xeon).", "r²SCAN relaxation of the stack in our DFT code, 10 runs (362 atoms): 234 to 939 s each on 16 vCPUs (AMD EPYC, Intel Xeon).", "melt, quench and vibrations of the glass with PET-MAD, on its energy's gradient, 6 runs (99 atoms): 2,549 to 3,080 s each on 4 vCPUs (AMD EPYC).", "r²SCAN relaxation of the glass in our DFT code, 6 runs (99 atoms): 156 to 562 s each on 16 vCPUs (AMD EPYC, Intel Xeon).", "levels of the glass in our DFT code, once with HSE06 and twice with dielectric-dependent PBE0, 6 runs (99 atoms): 251 to 494 s each on 16 vCPUs (AMD EPYC, Intel Xeon)."]}